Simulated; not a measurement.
{"formula": "Mg2SiO4", "space_group": "Fd-3m", "property": "doping limits", "method": {"name": "r²SCAN supercells of the charged native defects, at one k-point, corrected for their size, and set against HSE06's band edges", "program": "VASP 6.6.1, with our DFT code for the band edges and the permittivity, and pydefect 0.10.1 for the correction", "known_error": "Where two crystals' limits differed by 0.75 eV or more, the one with the lower value had reached the higher measured carrier density in 26 of 26 p-type pairs, mostly against three oxides, and 36 of 47 n-type ones, and in wide gaps the limits can be too hopeful by 0.7 eV or more."}, "notes": ["A limit is the Fermi level at which the first of these native defects costs nothing, and says nothing of whether a dopant dissolves or is shallow.", "The remaining notes are on the crystal's structure and ground state.", "A real form can lie above another if it is made at high pressure or temperature. DFT can also misrank two forms, as r²SCAN puts rutile above anatase, and hcp Co above bcc.", "The gap in r²SCAN is typically 20 to 30% too narrow, by our tests."], "caution": "Some of these results are doubtful; see the notes after them.", "values": {"host_band_gap_eV": 6.98, "p_type_limit_above_valence_band_eV": 0.92, "n_type_limit_below_conduction_band_eV": 1.25, "growth_for_these_limits": "the best for each doping", "are_only_lower_bounds": true}, "structure": {"origin_choice": 2, "cell": {"a": 8.061}, "sites": [["Mg", "16c", 0, 0, 0], ["Si", "8b", 0.375, 0.375, 0.375], ["O", "32e", 0.2558, 0.2558, 0.2558]], "relaxed_in": "r²SCAN", "starting_structure": "a calculated one from the Materials Project"}, "ground_state": {"method": "r²SCAN", "program": "our DFT code", "energy_above_hull_meV_per_atom": 55, "magnetic_order": "none"}, "notes_on_the_results": {"notes": ["The limits are from vacancies of Mg, Si and O; the vacancy of a whole SiO₄ ion; interstitial Mg, Si and O; the antisites O on Mg, O on Si, Mg on O, Si on O, Si on Mg and Mg on Si. Net charges are in brackets, with any spin. With its electrons paired, each is taken at its usual charges, or, if it has none, at growing charges of both signs, up to one that is too great for it, and beyond 4 only as far as its ions' full charges lead. Unpaired electrons are tried where one of those states has a level for them. A listed state needn't be the defect's stable one anywhere in the gap, and at a high charge may include carriers that the host traps beside it. No molecular ion was calculated as an interstitial. The supercell has 84 atoms, and its images lie 9.9 Å apart. There, at one mean-value k-point, away from Γ, VASP relaxed 80 defect structures with PBEsol, and then, with r²SCAN, each defect's best at each charge that it held. A relaxation stops, often at its first step in the second functional, once it is predicted to gain under 4 meV more in the first or 8 meV in the second, and that gain is counted. One that runs out of steps may have up to 50 meV left. The size correction (after Kumagai and Oba) uses a static permittivity of 7.5.", "Aligned by the mean electrostatic potential, HSE06's valence-band top lies 0.89 eV below r²SCAN's, and its conduction-band bottom 0.13 eV above r²SCAN's, whose gap is 5.95 eV with the supercell's settings. The chemical potentials are bounded by the crystal's competing phases, calculated in our DFT code with r²SCAN at 0 K, and by O₂ at 1000 K and 1 bar, with free energies from CODATA and the NIST-JANAF tables. Lower forms of this crystal don't count as competing phases. So where a listed phase is only such a form with defects in it, as judged by its atoms' distances to their neighbours, its energy is raised by this crystal's height above that form. These energies put the crystal 27 meV per atom above its competing phases of other formulas, which is within the functional's error, so it is taken as level with them, which narrows the chemical potentials' range or fixes them.", "p-type limit: 0.92 eV, counted from the valence-band top into the gap. With the Fermi level there, Si on Mg (2+) costs nothing. This is with chemical potentials, counted from the elements at 0 K, of −4.92 eV for Mg, −7.13 eV for Si and −1.10 eV for O, in equilibrium with O₂ gas at 1000 K and 1 bar, solid Mg₁₄Si₅O₂₄ and solid MgSiO₃ from the Materials Project.", "In that growth, with the Fermi level at the valence-band top, the formation energies, in the order in which the donors would pin it, are −1.83 eV for Si on Mg (2+), −1.94 eV for the SiO₄ vacancy (4+), −0.82 eV for the O vacancy (2+), 0.18 eV for Mg on O (4+), an uncertain amount for Si on O (6+), 1.57 eV for the SiO₄ vacancy (3+, spin 1/2), 3.32 eV for Si on O (5+, spin 1/2), 2.05 eV for Mg on O (3+, spin 1/2), 3.67 eV for Si on O (4+), 3.43 eV for interstitial Si (3+, spin 1/2), 2.17 eV for the O vacancy (+, spin 1/2), 7.08 eV for Si on O (3+, spin 1/2), 5.09 eV for O on Mg (2+), 5.72 eV for Mg on O (2+), 3.95 eV for Si on Mg (+, spin 1/2), 9.02 eV for Si on O (2+), 5.24 eV for O on Mg (+, spin 3/2), 7.43 eV for O on Si (+, spin 1/2) and 13.80 eV for Si on O (+, spin 1/2). Where an amount is called uncertain, the potentials at the distant atoms, on which its correction for the supercell's size is aligned, disagree among themselves. The energy of interstitial Si (4+) isn't given, since its structure may not be the lowest. The energy of interstitial Mg (2+) isn't given, since its structure may not be the lowest. The energy of interstitial Mg (+) isn't given, since its structure may not be the lowest. Si on Mg (2+) has 6 O at 1.86 Å, where Mg had 6 O at 2.06 Å.", "n-type limit: 1.25 eV, counted from the conduction-band bottom into the gap. With the Fermi level there, the Mg vacancy (2−) costs nothing. This is with chemical potentials, counted from the elements at 0 K, of −1.35 eV for Mg, 0.00 eV for Si and −4.66 eV for O, in equilibrium with elemental Si, solid Mg₁₄Si₅O₂₄ and solid MgSiO₃ from the Materials Project.", "In that growth, with the Fermi level at the conduction-band bottom, the formation energies, in the order in which the acceptors would pin it, are −2.51 eV for the Mg vacancy (2−), −1.66 eV for Mg on Si (2−), an uncertain amount for O on Mg (4−), an uncertain amount for the Si vacancy (4−), 3.23 eV for O on Mg (3−, spin 1/2), an uncertain amount for O on Si (6−), an uncertain amount for the Si vacancy (3−, spin 1/2), 3.17 eV for interstitial O (2−), an uncertain amount for Si on O (4−), 2.29 eV for the Mg vacancy (−, spin 1/2), 7.21 eV for Si on O (3−, spin 1/2), 4.89 eV for O on Mg (2−), 10.44 eV for O on Si (4−), 2.95 eV for Mg on Si (−, spin 1/2), 6.92 eV for Si on O (2−), 10.55 eV for O on Si (3−, spin 1/2), 8.02 eV for Mg on O (2−), 5.90 eV for interstitial O (−, spin 1/2), 12.50 eV for O on Si (2−), 7.06 eV for Si on O (−, spin 1/2), 7.94 eV for Mg on O (−, spin 1/2), 8.71 eV for O on Mg (−, spin 1/2) and 15.54 eV for O on Si (−, spin 1/2). Where an amount is called uncertain, the potentials at the distant atoms, on which its correction for the supercell's size is aligned, disagree among themselves. Where a defect costs more at a greater charge, by these energies it never takes that charge with the Fermi level in the gap. For O on Si (5−) there is only a rough estimate from PBEsol, by which it would pin the Fermi level later. Around the Mg vacancy (2−), its 6 nearest O (at first 2.06 Å away) move about 0.1 Å outwards.", "HSE06 often falls short in a gap this wide. DD-RSH-CAM, a hybrid whose exact exchange follows the crystal's screening in r²SCAN, puts the band edges 9.2 eV apart, by our DFT code and without spin–orbit coupling. In oxides that is often 0.5 eV or more too wide. With its edges in place of HSE06's, the same defects would give a p-type limit of 2.54 eV and an n-type limit of 1.83 eV. That can't be trusted across so large a difference, but the limits from HSE06 are probably too hopeful.", "O on Mg (4+), O on Mg (3+) and O on Si (2+) are left out, since each doesn't hold that charge here, and takes electrons from the valence band or from distant atoms. Mg on O (4−) and Mg on O (3−) are left out, since each doesn't hold that charge here, and gives electrons to the conduction band or to distant atoms. Whether a defect holds a charge was tested only in PBEsol or r²SCAN, so a state that is left out might be held with the Fermi level between r²SCAN's band edge and HSE06's. A hole or an electron in a wide orbital that is made of a band's own states is taken to move with that band's edge from r²SCAN to HSE06. The formation energies above include that change, which is 0.13 eV for interstitial Mg (+, spin 1/2).", "The remaining notes are on the crystal's structure and ground state.", "The crystal lies 55 meV per atom above another structure of this formula, a measured one (COD 9014297) in space group Pnma."]}, "run_times": {"this_property": ["Our DFT code, r²SCAN single point (14 atoms, 4×4×4 k-mesh): 2 s on 4 vCPUs (AMD EPYC 9R45).", "Our DFT code, HSE06 single point with band energies (14 atoms, 4×4×4 k-mesh, bands at 1 k-point): 18 s on 16 vCPUs (AMD EPYC).", "Our DFT code, r²SCAN single point with band energies (14 atoms, 5×5×5 k-mesh, bands at 4 k-points): 6 s on 4 vCPUs (AMD EPYC).", "Our DFT code, r²SCAN DFPT Γ-point phonons, permittivity and Born charges with their ground state (14 atoms, 4×4×4 k-mesh, further k-points of its own for the field's response): 22 s on 4 vCPUs (AMD EPYC 9R45).", "pydefect, finite-size charge corrections, 127 runs: 2 to 4 s each on 4 vCPUs, summing to 4.7 min.", "Our DFT code, r²SCAN DFPT permittivity and Born charges with their ground state (14 atoms, 4×4×4 k-mesh, further k-points of its own for the field's response): 17 s on 4 vCPUs (Intel Xeon Platinum 8175M).", "Our DFT code, RPA@r²SCAN dielectric matrix at one q-point with its ground state (14 atoms, 4 k-points, 1,176 empty bands, 150 eV screening cutoff): 8 s on 16 vCPUs (AMD EPYC).", "Our DFT code, DD-RSH-CAM single point (14 atoms, 4×4×4 k-mesh): 12 s on 16 vCPUs (AMD EPYC).", "Our DFT code, DD-RSH-CAM's screened stand-in single point with band energies (14 atoms, 4×4×4 k-mesh, bands at 1 k-point): 18 s on 16 vCPUs (AMD EPYC).", "Its runs, timed or not, include those on the perfect crystal, and any on an element, but not those behind its hull of competing phases."]}}